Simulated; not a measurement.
{"formula": "Hf6MnAl2", "space_group": "P-62m", "property": "relaxed structure and formation energy", "method": {"name": "r²SCAN", "program": "dft", "known_error": "On magnetic metals in our tests, it missed measured formation enthalpies by 0.08 eV per atom and volumes by 2% on average. Its competing phases and elements may have used any of our builds. Put on one zero, their energies agreed within 0.13 meV per atom in nine of ten, but about one magnetic run in fifty ended in another state."}, "notes": ["A learned potential took the relaxation's first steps, and DFT finished it. No distortion of lower symmetry was looked for, except any that an order of spins or orbitals brings, so the crystal may be unstable against one.", "The values with spin–orbit coupling rest on a further run, with no atom moved and the spins started along c. All the others leave it out.", "The hull is built from a list of measured and predicted phases of these elements, in the same method. Most of those were relaxed by a learned potential and then loosely by DFT, which in a few left the potential's cell as it was.", "In our tests the cohesive energies of 22 transition metals missed by 0.4 eV per atom on average, and a compound carries its elements' errors in proportion.", "The states at the Fermi level are averaged over about 0.1 eV.", "A label such as Hf1 counts that element's sites, in the structure's order.", "The formation energy is relative to hcp Hf, antiferromagnetic δ-Mn (lower in r²SCAN than its usual form) and fcc Al.", "Our list of phases has no other structure of this formula, so none was compared.", "A non-collinear magnetic order, of which none was calculated, may be lower.", "r²SCAN can give a metal moments that are too large, or that the real one lacks, and can choose the wrong order."], "values": {"formation_energy_eV_per_atom": -0.227, "energy_above_hull_meV_per_atom": 36, "cohesive_energy_eV_per_atom": 5.63, "band_gap_eV": 0.0, "states_at_fermi_level_per_eV_per_atom": 0.9, "unenhanced_sommerfeld_coefficient_mJ_per_K2_per_mol_of_atoms": 2.13, "density_g_per_cm3": 11.01, "volume_Å3_per_atom": 19.76, "magnetic_order": "antiferromagnetic", "kind_of_order_is_decided_in_this_method": true, "net_moment_μB_per_formula_unit": 0.0, "formation_energy_with_spin_orbit_eV_per_atom": -0.232, "band_gap_with_spin_orbit_eV": 0.0, "states_at_fermi_level_with_spin_orbit_per_eV_per_atom": 0.89, "dimensions_of_bonding": 3, "is_polar": false, "nearest_neighbours_Å": {"Hf–Mn": 2.64, "Hf–Al": 2.95}, "neighbours": {"Hf1": "4 Al at 2.95 Å, 1 Mn at 3.04 Å and 8 Hf (4 at 3.16, 2 at 3.23 and 2 at 3.32 Å)", "Hf2": "2 Mn at 2.64 Å (78° apart), 2 Al at 2.95 Å and 10 Hf at 3.16 to 3.57 Å", "Mn": "9 Hf (6 at 2.64 and 3 at 3.04 Å)", "Al": "9 Hf at 2.95 Å and 2 Al at 3.32 Å"}, "shortest_distances_of_other_pairs_Å": {"Mn–Mn": 3.32}, "lowest_mixture_of_other_formulas": [{"formula": "Hf4Al3", "space_group": "P6/mmm", "share_of_atoms": 0.518, "formation_energy_eV_per_atom": -0.446, "structure_is_from": "the Materials Project"}, {"formula": "Hf", "share_of_atoms": 0.315}, {"formula": "HfMn2", "space_group": "P6_3/mmc", "share_of_atoms": 0.167, "formation_energy_eV_per_atom": -0.192, "structure_is_from": "the Materials Project"}], "energy_above_that_mixture_meV_per_atom": 36}, "structure": {"cell": {"a": 7.869, "c": 3.317}, "sites": [["Hf", "3f", 0.3865, 0, 0], ["Hf", "3g", 0.7383, 0, 0.5], ["Mn", "1a", 0, 0, 0], ["Al", "2d", "1/3", "2/3", 0.5]], "relaxed_in": "r²SCAN", "before_relaxation": {"source": "a calculated one from the Alexandria database", "space_group": "P-62m", "cell": {"a": 7.879, "c": 3.286}, "sites": [["Hf", "3f", 0.388, 0, 0], ["Hf", "3g", 0.7466, 0, 0.5], ["Mn", "1a", 0, 0, 0], ["Al", "2d", "1/3", "2/3", 0.5]]}}, "notes_on_the_results": {"notes": ["The relaxed crystal is itself among the listed phases, one built by analogy with a form of Hf₆FeAl₂."]}, "run_times": {"relaxation_and_ground_state": ["The learned potential PET-OMat, first guess at the structure, which DFT may not use (9 atoms): 11 s on 4 vCPUs (AMD EPYC).", "r²SCAN single point, 11 runs (9 atoms): from 15 s (300 k-points, light settings) to 1.9 min (735 k-points, spin-polarised) on 4 vCPUs (AMD EPYC), summing to 8.4 min.", "r²SCAN single point, 18 runs (spin-polarised): from 19 s (18 atoms, 150 k-points, light settings) to 3.6 min (36 atoms, 144 k-points, light settings) on 16 vCPUs (AMD EPYC), summing to 25 min.", "r²SCAN relaxation, 6 runs (spin-polarised): from 31 s (9 atoms, 275 k-points, 7 steps) to 3.2 min (36 atoms, 75 k-points, 8 steps) on 16 vCPUs (AMD EPYC), summing to 9.1 min.", "r²SCAN single point with band energies (18 atoms, 256 k-points, bands at 115 k-points, spin-polarised): 2.1 min on 16 vCPUs (AMD EPYC).", "r²SCAN single point with density of states (18 atoms, 75 k-points, 600-point k-mesh for the density of states, spin-polarised): 72 s on 16 vCPUs (AMD EPYC).", "r²SCAN+SOC single point with density of states (18 atoms, 75 k-points, 600-point k-mesh for the density of states): 2.8 min on 16 vCPUs (AMD EPYC).", "Together these used 11 vCPU-hours."]}}